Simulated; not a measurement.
{"formula": "PdSO4", "space_group": "C2/c", "property": "Raman spectrum", "method": {"name": "harmonic modes at Γ, from force constants, Born charges and Raman tensors by perturbation theory in r²SCAN, with Placzek's formula for a powder's areas at 532 nm and 300 K, off resonance", "program": "The DFT code, with our own scripts for the modes, their symmetries and their areas", "known_error": "In our tests on 40 insulators, half of 110 measured Raman lines were met within 1.4%, and nine in ten within 7%; the line of largest area was the one that is measured strongest in 8 of 10 crystals (whose spectra we took from memory), and no efficiency was set against a measured one."}, "notes": ["Strongest means of largest area. Widths aren't calculated, and a narrow line may stand taller.", "Only a few kinds of bond are examined in naming a mode's motion, so it may also stretch others.", "The remaining notes are on the crystal's structure and ground state.", "In our tests on compounds of Rh, Ir, Pd, Pt or Au with oxygen or a halogen, the gap in r²SCAN was typically 30 to 50% narrower than HSE06's, which may itself be too wide."], "caution": "Some of these results are doubtful; see the notes after them.", "values": {"lines_allowed_by_symmetry": 15, "strongest_line_cm-1": 354, "strongest_line_percent_of_area": 32, "strongest_line_efficiency_1e-9_per_cm_per_sr": 1800, "total_efficiency_1e-9_per_cm_per_sr": 5500, "lines": [{"frequency_cm-1": 103, "symmetry": "Bg", "area_percent_of_strongest": 5, "kinetic_energy_and_motion": "O 85%, S 15%"}, {"frequency_cm-1": 142, "symmetry": "Ag", "area_percent_of_strongest": 13, "kinetic_energy_and_motion": "O 72%, S 28%; shifts SO₄ groups"}, {"frequency_cm-1": 174, "symmetry": "Bg", "area_percent_of_strongest": 2, "kinetic_energy_and_motion": "O 95%; turns SO₄ groups"}, {"frequency_cm-1": 265, "symmetry": "Bg", "area_percent_of_strongest": 44, "kinetic_energy_and_motion": "O 64%, S 36%; shifts SO₄ groups"}, {"frequency_cm-1": 298, "symmetry": "Bg", "area_percent_of_strongest": 5, "kinetic_energy_and_motion": "O 82%, S 18%"}, {"frequency_cm-1": 354, "symmetry": "Ag", "area_percent_of_strongest": 100, "kinetic_energy_and_motion": "O 95%; turns SO₄ groups"}, {"frequency_cm-1": 369, "symmetry": "Ag", "area_percent_of_strongest": 3, "kinetic_energy_and_motion": "O 100%; bends SO₄ groups"}, {"frequency_cm-1": 528, "symmetry": "Ag", "area_percent_of_strongest": 12, "kinetic_energy_and_motion": "O 90%; bends SO₄ groups"}, {"frequency_cm-1": 595, "symmetry": "Ag", "area_percent_of_strongest": 4, "kinetic_energy_and_motion": "O 84%, S 16%; bends SO₄ groups"}, {"frequency_cm-1": 626, "symmetry": "Bg", "area_percent_of_strongest": 5, "kinetic_energy_and_motion": "O 82%, S 18%; bends SO₄ groups"}, {"frequency_cm-1": 662, "symmetry": "Bg", "area_percent_of_strongest": 12, "kinetic_energy_and_motion": "O 78%, S 22%; bends SO₄ groups"}, {"frequency_cm-1": 973, "symmetry": "Ag", "area_percent_of_strongest": 3, "kinetic_energy_and_motion": "O 99%; stretches S–O symmetrically"}, {"frequency_cm-1": 1025, "symmetry": "Ag", "area_percent_of_strongest": 14, "kinetic_energy_and_motion": "O 61%, S 39%; stretches S–O antisymmetrically"}, {"frequency_cm-1": 1077, "symmetry": "Bg", "area_percent_of_strongest": 20, "kinetic_energy_and_motion": "O 57%, S 43%; stretches S–O antisymmetrically"}, {"frequency_cm-1": 1140, "symmetry": "Bg", "area_percent_of_strongest": 75, "kinetic_energy_and_motion": "O 57%, S 43%; stretches S–O antisymmetrically"}], "optical_modes_by_where_symmetry_allows_them": {"Raman": "7Ag + 8Bg", "infrared": "9Au + 9Bu"}, "mean_electronic_permittivity": 3.86}, "structure": {"cell": {"a": 7.471, "b": 6.02, "c": 7.691, "beta": 99.67}, "sites": [["Pd", "4c", 0.25, 0.25, 0], ["S", "4e", 0, 0.0779, 0.25], ["O", "8f", 0.0135, 0.2173, 0.0932], ["O", "8f", 0.1682, 0.0577, 0.7856]], "relaxed_in": "r²SCAN", "starting_structure": "a calculated one from the Materials Project"}, "ground_state": {"method": "r²SCAN", "program": "dft", "energy_above_hull_meV_per_atom": 9, "magnetic_order": "none"}, "notes_on_the_results": {"notes": ["The line at 1140 cm⁻¹ is 75% as strong as the strongest, so the calculation's error could make them change places.", "In the vibration at 354 cm⁻¹, with the largest move of an atom taken as 0.1 Å, the first-order changes of length include +0.06 to +0.07 Å for Pd–O (2.02 to 2.03 Å long).", "For the three strongest lines, the sites with at least 15% of the kinetic energy are: O1 (50%) and O2 (45%) in the Ag line at 354 cm⁻¹; S (43%), O2 (29%) and O1 (29%) in the Bg line at 1140 cm⁻¹; O2 (38%), S (36%) and O1 (25%) in the Bg line at 265 cm⁻¹. An element's sites are numbered in the structure's order.", "With a least direct gap of only 1.47 eV in r²SCAN, the Raman strengths are rough, and in our test a gap of 1.2 eV gave ZnO the wrong strongest line. They grow fast as a gap narrows, so any error in the gap shows in them, and a laser of 2.33 eV that is near the real gap, or above it, gives other strengths, by resonance.", "In its harmonic spectrum, by frozen waves, a mode at Γ or on the zone's boundary is too soft, beside the calculation's noise, to be sure of its frequency or that it's real.", "The remaining notes are on the crystal's structure and ground state.", "The crystal lies 9 meV per atom above another structure of this formula, one from OQMD in space group P4_2/m."]}, "run_times": {"this_property": ["r²SCAN DFPT Γ-point phonons, permittivity and Born charges with their ground state (12 atoms, 147 k-points, further k-points of its own for the field's response): 6.8 min on 4 vCPUs (AMD EPYC 7R43).", "r²SCAN DFPT Raman tensors and χ⁽²⁾ with their ground state (12 atoms, 75 k-points, further k-points of its own for the field's response): 73 s on 16 vCPUs (AMD EPYC).", "Together these used 47 vCPU-minutes."]}}